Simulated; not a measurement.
{"formula": "NpMn2Ge2", "space_group": "I4/mmm", "property": "optical response and colour of a metal", "method": {"name": "r²SCAN", "program": "dft", "known_error": "In our tests on 21 metals, its reflectance near 633 nm missed the measured one by 4 percentage points in the median, but by 19 to 28 in copper, TiN and AuAl₂, and in an earlier test by 38 in VN."}, "notes": ["The spectrum is that of independent particles, without local fields or spin–orbit coupling. The free electrons' damping isn't calculated, but taken as 0.1 eV. The transitions between bands are smeared by 0.1 eV, and their lifetimes, which would smooth peaks and dips, are left out.", "A reflectance is a flat surface's at normal incidence, and the colour is that of its mirror reflection in daylight. They and ε are means over polarisations. The film is free-standing and has that mean ε, and the sunlight is AM1.5G. The sphere is far smaller than the wavelength, and a value for a range is a mean over photon energy.", "The lowest plasmon is taken as the first energy at which ε₁ rises through zero with an ε₂ under 2, or under 5 if that zero is sharp. The strongest peak of energy loss can lie far higher. Over 8 eV ε₁ often grazes zero, so the plasmon can be many eV wide, and another zero could have counted. Its energy hasn't been tested against measurement.", "The remaining notes are on the crystal's structure and ground state.", "A partly filled 5f shell has several states in r²SCAN, and a calculation can end in one that is up to 0.1 eV per atom above the lowest, with another gap and another ranking of the magnetic orders. In our tests, r²SCAN's volumes for metals with moments on uranium, plutonium or americium ran from 6% too small to 15% too large.", "The ground state's moments on neptunium are the spins alone, without the orbital moments that spin–orbit coupling brings. The real moments on neptunium, and their order, may be quite different, and in many such metals they vanish.", "DFT can miss strong correlation in the 5f bands of neptunium, so the real states at the Fermi level may be quite different.", "r²SCAN can give a metal moments that are too large, or that the real one lacks, and can choose the wrong order.", "r²SCAN's large moments on Mn made several metals' volumes over 5% too large in our tests."], "caution": "Some of these results are doubtful; see the notes after them.", "values": {"unscreened_plasma_energy_of_free_electrons_eV": 1.69, "polarisation_of_plasmon_and_onset": "along c", "lowest_plasmon_eV": 15.78, "interband_onset_eV": null, "reflectance_percent": {"450 nm": 45, "550 nm": 48, "633 nm": 49, "650 nm": 49}, "permittivity_at_633_nm": {"ε1": 5.5, "ε2": 19}, "interband_ε2": {"0.5 eV": 47, "0.75 eV": 29, "1 eV": 26, "1.25 eV": 26, "1.5 eV": 22, "2 eV": 18, "3 eV": 12, "5 eV": 9.6}, "colour_CIELAB": {"L*": 75, "a*": -1, "b*": 3, "C*": 3}, "sunlight_absorbed_by_an_opaque_piece_percent": 50, "daylight_through_a_10_nm_film_percent": 26, "width_of_hyperbolic_range_eV": null, "absorption_of_a_small_sphere_in_water_um2_per_um3": {"400 to 700 nm": 14, "700 to 1350 nm": 4.9}, "mean_interband_ε2_from_800_to_2500_nm": 29}, "structure": {"cell": {"a": 4.13, "c": 10.828}, "sites": [["Np", "2a", 0, 0, 0], ["Mn", "4d", 0, 0.5, 0.25], ["Ge", "4e", 0, 0, 0.3854]], "relaxed_in": "r²SCAN", "starting_structure": "a calculated one from the Materials Project"}, "ground_state": {"method": "r²SCAN", "program": "dft", "energy_above_hull_meV_per_atom": 0, "magnetic_order": "antiferromagnetic"}, "notes_on_the_results": {"notes": ["The free electrons' plasma energy is 1.69 eV (1.6 across c and 1.9 along c). The plasmon is given for light polarised along c, where the crystal conducts best. That polarisation's ε₁ first rises through zero at 0.17 eV, but with an ε₂ of 129 that is too damped to count as a plasmon. The lowest zero that is sharp, or has little loss, is the plasmon at 15.78 eV.", "For light polarised along c, the ε₂ of the transitions between bands is already over 1 at 0.3 eV, the lowest energy that is looked at, so no onset is given. A clear window, in which it stays under 1 just above the plasmon, is looked for only where the plasmon lies under 5 eV.", "At 633 nm, depending on the polarisation, the reflectance runs from 44 to 54%, a contrast of 10 points.", "The absorption of a small sphere of it in water has no strong, clear peak between 0.5 and 5 eV, but rises to 45 μm² per μm³ by 5 eV. The sphere's plasmon needs ε₁ near −3.5 and a small ε₂.", "From 4.55 eV to 6.26 eV, ε₁ is negative for one polarisation and positive for another, and that is the widest of several such stretches. But to count as hyperbolic it has to be larger in size than ε₂ in both, and no such range is 0.05 eV wide. Within that stretch it comes nearest at 5.65 eV, where ε is 0.69 + 9.5i across c and −0.85 + 8.7i along c.", "These are the figures of the magnetic order that is given, and can change much with that order. The plasma energy and colour can be far off if the moments are false. Correlation, which makes the electrons of a narrow f band heavier, is left out, so the real plasma energies are probably lower. Its magnetic order, with its orbitals, has less symmetry than the structure, and so adds to any difference between polarisations. Domains, or warmth, would average that part out. r²SCAN misplaces the f levels of Np, so the transitions from or to them are unreliable.", "The order of its spins splits polarisations that the structure makes alike, so its contrast between polarisations and any hyperbolic range may owe something to that order, and aren't given as values.", "The remaining notes are on the crystal's structure and ground state.", "In its magnetic order, a distortion strains the crystal by up to 1.6% and shifts atoms by up to 0.04 Å, which is averaged out in the structure that is given."]}, "run_times": {"this_property": ["r²SCAN single point with independent-particle optics (10 atoms, 480 k-points, 99 empty bands, k·p interpolation between the k-points, spin-polarised): 88 min on 16 vCPUs (AMD EPYC)."]}}